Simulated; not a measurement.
{"formula": "Ba3Be2[B4O9(OH)](BO3)", "space_group": "Cm", "property": "refractive index and optical absorption", "method": {"name": "r²SCAN by independent particles, moved to HSE06's gap, without excitons, local fields, phonons or spin–orbit coupling", "program": "dft", "known_error": "In our tests on 54 crystals with direct gaps over 1.2 eV, it missed the refractive index measured below the gap by 3% on average, while Abbe numbers were about a quarter too high, and absorption near the edge was often only half the measured."}, "notes": ["The remaining notes are on the crystal's structure and ground state.", "The gap in r²SCAN is typically 20 to 30% too narrow, by our tests."], "values": {"refractive_index_at_long_wavelengths": 1.65, "electronic_permittivity": 2.72, "refractive_index_at_589_nm": 1.66, "refractive_index_at_589_nm_by_polarisation": {"at 45° from a": 1.63, "along b": 1.68, "at 24° from c": 1.68}, "birefringence_at_long_wavelengths": 0.049, "birefringence_at_589_nm": 0.051, "abbe_number": 68, "onset_of_direct_absorption_at_1_per_μm_eV": 6.12, "onset_above_band_gap_eV": 0.93, "onset_of_direct_absorption_at_10_per_μm_eV": 7.39, "direct_absorption_at_589_nm_per_μm": 0, "efficiency_of_an_ideal_solar_cell_0.5_μm_thick_by_direct_absorption_percent": 0.0}, "structure": {"cell": {"a": 8.767, "b": 10.639, "c": 6.719, "beta": 110.26}, "sites": [["Ba", "2a", 0, 0, 0], ["Ba", "4b", 0.2109, 0.2167, 0.57], ["Be", "4b", 0.4317, 0.142, 0.151], ["H", "2a", 0.6039, 0, 0.2004], ["B", "2a", 0.4507, 0, 0.4882], ["B", "2a", 0.577, 0, 0.8907], ["B", "2a", 0.9708, 0, 0.5381], ["B", "4b", 0.1669, 0.275, 0.0218], ["O", "2a", 0.0633, 0, 0.4069], ["O", "2a", 0.4419, 0, 0.6953], ["O", "2a", 0.5058, 0, 0.0755], ["O", "4b", 0.0667, 0.2626, 0.1353], ["O", "4b", 0.1794, 0.3878, 0.9198], ["O", "4b", 0.2565, 0.1749, 0.9973], ["O", "4b", 0.4336, 0.3875, 0.6135], ["O", "4b", 0.4498, 0.1127, 0.3928]], "relaxed_in": "r²SCAN", "starting_structure": "a calculated one from the Materials Project"}, "ground_state": {"method": "r²SCAN", "program": "dft", "energy_above_hull_meV_per_atom": 36, "magnetic_order": "none"}, "notes_on_the_results": {"notes": ["Every transition is moved up by 1.17 eV, which makes the least direct gap 5.19 eV, as in HSE06. That is also its band gap.", "The transition across r²SCAN's least direct gap, at Γ, is forbidden or nearly so: its Kane energy 2|p|²/m is under 0.01 eV. The first transition at that point whose mean Kane energy is 1 eV or more lies 2.97 eV higher.", "Direct absorption that is under 1 per μm, but can still matter in a thick piece, begins at the least direct gap of 5.19 eV.", "Some polarisation reaches 1 per μm at 6.01 eV, and at 6.56 eV all of them do, a spread of 0.55 eV. The first polarisation lies at 34° from c and the last at 49° from a, 85° apart.", "Up to 12 eV, the mean ε₂, smoothed by 0.1 eV, has a peak of 3.3 at 10.9 eV.", "The onsets share the error of HSE06's gap. In our tests on crystals other than halides to which it gave 4 to 6 eV, HSE06 missed 14 measured band gaps by 0.4 eV on average, nearly always too narrow, and 28 edges of absorption by as much, either way."]}, "run_times": {"this_property": ["HSE06 single point with band energies (24 atoms, 18 k-points, bands at 4 k-points): 24 s on 16 vCPUs (Intel Xeon).", "r²SCAN single point with independent-particle optics (24 atoms, 60 k-points, 30-point k-mesh for the optics, 146 bands, k·p interpolation between the k-points): 1.9 min on 4 vCPUs (Intel Xeon).", "r²SCAN single point with independent-particle optics (24 atoms, 60 k-points, 1 k-point for the optics, 55 empty bands): 63 s on 4 vCPUs (Intel Xeon).", "Together these used 18 vCPU-minutes."]}}